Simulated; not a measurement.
{"formula": "KCr(CO3)(PO4)", "space_group": "P2_1", "property": "refractive index and optical absorption", "method": {"name": "r²SCAN+U by independent particles, moved to HSE06's gap, without excitons, local fields, phonons or spin–orbit coupling", "program": "dft", "known_error": "We have no test on magnets, and in our tests on 54 other crystals with direct gaps over 1.2 eV, it missed the refractive index measured below the gap by 3% on average."}, "notes": ["The onsets share the error of HSE06's gap. In our tests on 44 magnetic insulators of 3d metals, HSE06 missed the measured gap, mostly an edge of absorption, by 0.7 eV on average, and was usually too wide.", "Coordinates of k are in the reciprocal axes of the conventional cell.", "The remaining notes are on the crystal's structure and ground state.", "r²SCAN+U can choose the wrong magnetic order, or give one to a crystal that really has none."], "caution": "Some of these results are doubtful; see the notes after them.", "values": {"refractive_index_at_long_wavelengths": 1.85, "electronic_permittivity": 3.42, "refractive_index_at_589_nm": 2.01, "refractive_index_at_589_nm_by_polarisation": {"at 32° from a": 1.8, "along b": 2.09, "at 41° from c": 2.13}, "birefringence_at_long_wavelengths": 0.25, "birefringence_at_589_nm": 0.327, "abbe_number": null, "onset_of_direct_absorption_at_1_per_μm_eV": 2.39, "onset_above_band_gap_eV": 0.11, "onset_of_direct_absorption_at_10_per_μm_eV": 2.65, "direct_absorption_at_589_nm_per_μm": 0, "efficiency_of_an_ideal_solar_cell_0.5_μm_thick_by_direct_absorption_percent": 13.8}, "structure": {"cell": {"a": 5.014, "b": 6.15, "c": 9.405, "beta": 81.18}, "sites": [["K", "2a", 0.0958, 0, 0.3419], ["Cr", "2a", 0.2681, 0.9292, 0.842], ["C", "2a", 0.4573, 0.9257, 0.5962], ["P", "2a", 0.3061, 0.4267, 0.9352], ["O", "2a", 0.1966, 0.9258, 0.6415], ["O", "2a", 0.0955, 0.4238, 0.0704], ["O", "2a", 0.2667, 0.622, 0.8384], ["O", "2a", 0.2682, 0.2314, 0.837], ["O", "2a", 0.5665, 0.9298, 0.4706], ["O", "2a", 0.4093, 0.9282, 0.0257], ["O", "2a", 0.5906, 0.9208, 0.7085]], "relaxed_in": "r²SCAN+U (U = 1 eV on Cr)", "starting_structure": "a calculated one from the Materials Project"}, "ground_state": {"method": "r²SCAN+U", "program": "dft", "energy_above_hull_meV_per_atom": 51, "magnetic_order": "ferromagnetic", "kind_of_order_is_decided_in_this_method": false}, "notes_on_the_results": {"notes": ["Every transition is moved up by 1.64 eV, which makes the least direct gap 2.35 eV, as in HSE06. The band gap in HSE06 is 2.28 eV, and without phonons nothing is absorbed between the two.", "The transition across r²SCAN+U's least direct gap, at the zone-boundary point k = (0, 0, 0.5), is weak: its Kane energy 2|p|²/m is 0.02 eV, as a mean over polarisations. No transition at that point up to 3.0 eV higher has a mean Kane energy of 1 eV.", "Some polarisation reaches 1 per μm at 2.35 eV, and at 2.61 eV all of them do, a spread of 0.26 eV. The first polarisation lies at 19° from a and the last at 20° from a, 39° apart.", "Up to 9 eV, the mean ε₂, smoothed by 0.1 eV, has peaks of 2.3 at 2.9 eV and 3.3 at 6.9 eV.", "The mean index rises by 0.3691 from 656 to 486 nm, for an Abbe number of 2.7, which doesn't count, since the crystal absorbs at or near those wavelengths.", "Sunlight (AM1.5G) offers 9.3 mA/cm² above the band gap of 2.28 eV, of which a film 500 nm thick on a mirror, with no reflection at its front, absorbs 7.6 by direct transitions. With only the radiative loss of a perfect absorber with that gap, a film's efficiency would be 13.8%. That is as uncertain as the absorption near the edge.", "The shift exceeds the gap that it corrects, so the strength of the absorption near the edge is uncertain. Where that absorption is strong, the index is uncertain too, even at long wavelengths. In a magnet one shift for all transitions is crude, and those within an ion's own shell, which colour many such crystals, are missing.", "The remaining notes are on the crystal's structure and ground state.", "The crystal's relaxation moved far from the starting structure.", "The magnetic order is undecided, since the lowest states are too close to rank with confidence.", "In our tests on oxides of tetravalent or pentavalent Cr, so narrow a gap in r²SCAN with a U was typically a quarter of HSE06's. So it may be several times too narrow, though the only one that we could set against measurement was too wide."]}, "run_times": {"this_property": ["HSE06 single point with band energies (22 atoms, 30 k-points, bands at 9 k-points, spin-polarised): 58 s on 16 vCPUs (AMD EPYC).", "r²SCAN+U single point with independent-particle optics (22 atoms, 192 k-points, 150 bands, k·p interpolation between the k-points, spin-polarised): 93 s on 16 vCPUs (AMD EPYC).", "r²SCAN+U single point with independent-particle optics (22 atoms, 192 k-points, 1 k-point for the optics, 39 empty bands, spin-polarised): 63 s on 16 vCPUs (AMD EPYC).", "Together these used 57 vCPU-minutes."]}}